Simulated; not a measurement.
{"formula": "Zr5AgSb3", "space_group": "P6_3/mcm", "property": "surface energy and work function", "of": {"face": "(0 0 0 1)", "termination": "half a plane of Zr2Ag, with Zr3Sb3 at 1.47 Å beneath it as cut"}, "method": {"name": "r²SCAN on a slab", "program": "dft", "known_error": "In our r²SCAN tests, work functions were 0.2 eV too low on average and up to 0.7 (37 faces of 16 crystals), and five elements' mean surface energies within 21% of measurement; compounds' are untested."}, "notes": ["The surface stress is rough: in our test on one face of a metal, it went from 0.8 to 1.9 N/m with the mesh and the thickness.", "The cut leaves half of one plane on each side, and a face that ends in a whole plane can have very different values.", "The cut breaks 18.3 Zr–Sb (3.07 to 3.09 Å), 12.2 Zr–Zr (2.94 to 3.49 Å), 4.6 Zr–Ag (2.84 Å) and 1.5 Ag–Ag (2.94 Å) bonds per nm², for the two new faces together.", "The slab is bare and stoichiometric. A learned potential (PET-OMat) chose its cut and starting positions, from which r²SCAN relaxed it. A reconstruction may have been missed, and no other thickness was tried.", "The values leave out spin–orbit coupling."], "structure": {"cell": {"a": 8.707, "c": 5.882}, "sites": [["Zr", "4d", "1/3", "2/3", 0], ["Zr", "6g", 0.2789, 0, 0.25], ["Ag", "2b", 0, 0, 0], ["Sb", "6g", 0.6201, 0, 0.25]], "relaxed_in": "r²SCAN", "starting_structure": "a calculated one from the Materials Project", "slab": {"atoms": 72, "thickness_A": 11.8, "surface_cell": {"a": 8.71, "b": 15.08, "gamma": 90.0}}}, "values": {"surface_energy_J_per_m2": 1.41, "work_function_eV": 3.24, "tensile_surface_stress_averaged_over_directions_N_per_m": 1.7, "outer_atoms_move_out_from_slab_middle_A": {"Zr": -0.26, "Ag": -0.03}}, "ground_state": {"method": "r²SCAN", "program": "dft", "energy_above_hull_meV_per_atom": 0, "magnetic_order": "none"}, "notes_on_the_results": {"notes": ["Another cut of this face gives 1.43 J/m², as the mean of its two sides."]}, "run_times": {"this_property": ["The learned potential PET-OMat, first guess at the structure, which DFT may not use (18 atoms): 9 s on 4 vCPUs (Intel Xeon).", "The learned potential PET-OMat, screening and relaxations of candidate slabs, 3 runs (at most 112 atoms): from 58 s (1 face) to 3.6 min (12 faces) on 16 vCPUs (AMD EPYC), summing to 6.4 min.", "r²SCAN relaxation in a fixed cell, 5 runs (cell with vacuum): from 27 s (36 atoms, 35 k-points, 5 steps) to 15 min (108 atoms, 12 k-points, 8 steps) on 16 vCPUs, summing to 22 min.", "r²SCAN single point, 10 runs: from 13 s (18 atoms, 588 k-points) to 4.1 min (36 atoms, 336 k-points) on 16 vCPUs, summing to 17 min.", "Together these used 12 vCPU-hours.", "These runs were for 5 cuts of its faces together."]}}